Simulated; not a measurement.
{"fragment": "HN(CH3)2", "formula": "C2H7N", "face": "ε-TaN(10-11)", "about": "Part of a network of reactions for the thermal atomic layer deposition of TaN on itself. The slab was cut from the crystal at rev-vdW-DF2's lattice (a = 5.210, c = 2.913 Å), and is 9.2 Å thick, with its lowest 58% of atoms held and N outermost. In rev-vdW-DF2 it had the lowest surface energy of 12 endings with the film's own formula, of 4 low-index faces that aren't polar, each in its smallest cell. In rev-vdW-DF2's tests of this slab with Cl, CO and an adatom, a finer k-mesh than the energies' moved an energy of adsorption by up to 0.02 eV (0.7%), a wider cell (where the site was the same) by 0.006 eV (0.3%), and more held layers by 0.03 eV (1.1%), where the percentages are of those energies' mean size. Vibrations are taken on a rigid slab, so by the reduced mass the stretch of a bond to one of its N, other than H's, can be a quarter or more too low. The film is taken to be this form of the crystal, though it may grow in another, or be amorphous.", "method": "Plane-wave PAW DFT. rev-vdW-DF2 made the structures and vibrations, from starts that learned potentials proposed, and r²SCAN+rVV10, optB88-vdW and RPBE are single points on those structures. optB88-vdW is close kin to rev-vdW-DF2, so their agreement shows little, and RPBE has no dispersion, so it binds large fragments too weakly. A star marks what is adsorbed. Each fragment is alone in its cell on a clean face, where a film that grows is crowded and rough. Energies are electronic, with no zero-point energy unless they say so. The slab is Ta48N48, with its lowest 56 atoms held, in a cell of 1.12 nm² by 25 Å, with a dipole correction. Its k-mesh is 2×2 shifted for structures and 3×3 shifted for energies, which are extrapolated from a Gaussian smearing of 0.2 eV. Each energy had a search for lower electronic states. rev-vdW-DF2's also tested for a magnet, and the other methods have spin only where it found one. Free molecules and solids were relaxed in rev-vdW-DF2 too, in cells and meshes of their own, and each method has one cutoff for them and the slab. Atoms count as bonded within 1.22 times the sum of their covalent radii plus 0.1 Å, and hollows of different stacking aren't told apart. Wavenumbers are with the slab held still, so by the reduced mass the stretch of a bond to one of its atoms is too low, by up to about half where that atom is much the lighter.", "search": "The learned potential PET-MAD relaxed 112 starts, which were made by docking it at random sites. It then tried 64 changes to the lowest. Another learned potential relaxed 144 more starts. DFT relaxed 5 of the proposed structures.", "known_errors": ["Against 9 binding energies of H, O and small molecules on Ru, Rh and Ir, derived from measurements, the mean absolute error was 0.33 eV (29% of the mean size) in rev-vdW-DF2, 0.49 (43%) in r²SCAN+rVV10, 0.33 (29%) in optB88-vdW and 0.29 (25%) in RPBE. In rev-vdW-DF2, all of them were too strong. RPBE's error is mostly that of NH₃ and two alkanes, which it binds too weakly or not at all. In rev-vdW-DF2, 7 differences between them of over 0.2 eV (0.61 on average) were 25% off, and 100% had the right sign. So rev-vdW-DF2 missed our pass mark (0.2 eV and 25%, with differences under 50% off and 85% right in sign). Trends between faces are barely tested. No measured case had a halogen, a precursor or a large ligand, or was on Mo or a compound.", "A random 75 early fragments were searched again, about three times as hard and from another seed. In rev-vdW-DF2 that found a state over 0.1 eV lower (3% of a mean formation energy) in 6 of them, by at most 0.8 eV. The larger ones among them had had about 50 to 65 starts on PET-MAD, where later ones have 112."], "adsorption_energy_eV": {"reaction": "HN(CH3)2(g) → HN(CH3)2*", "rev-vdW-DF2": -1.92, "r²SCAN+rVV10": -2.09, "optB88-vdW": -2.0, "RPBE": -1.12, "range": "0.97 eV, 54% of their mean size (0.17 eV without RPBE)", "signs": "agree"}, "formation_energy_eV": {"reaction": "2 CH4(g) + NH3(g) → HN(CH3)2* + 2 H2(g)", "rev-vdW-DF2": -0.03, "r²SCAN+rVV10": 0.02, "optB88-vdW": -0.13, "RPBE": 1.07, "range": "1.20 eV, 384% of their mean size (0.15 eV without RPBE)", "signs": "differ, but only by RPBE's"}, "desorption": {"about": "Whole, by detailed balance with an ideal gas, assuming that every collision sticks with no barrier, on 15 sites a nm². It may react sooner. The adsorbate's atoms vibrate harmonically on a rigid slab, with imaginary modes and those under 50 cm⁻¹ raised to that, which understates the entropy of what is loosely bound.", "°C": [200, 300, 400], "rev-vdW-DF2_zero_point_change_on_adsorbing_eV": 0.08, "free_energy_of_adsorption_at_10_Pa_eV": {"rev-vdW-DF2": [-0.62, -0.37, -0.12], "r²SCAN+rVV10": [-0.79, -0.54, -0.29], "optB88-vdW": [-0.71, -0.45, -0.21], "RPBE": [0.18, 0.43, 0.68]}, "log10_rate_constant_per_s": {"rev-vdW-DF2": [-2.6, 0.8, 3.1], "r²SCAN+rVV10": [-4.4, -0.7, 1.8], "optB88-vdW": [-3.4, 0.0, 2.5], "RPBE": [6.0, 7.8, 9.1], "range": [10.4, 8.5, 7.3], "range_without_RPBE": [1.8, 1.5, 1.3]}}, "in_rev-vdW-DF2": {"bonded": "N to 1 Ta", "bonds_to_the_slab_Å": {"N5–Ta(s)": [2.29]}, "own_bonds_Å": {"C1–N5": 1.49, "N5–C7": 1.49}, "bader_charge_e": 0.04, "bader_charges_e": {"C1": 0.28, "N5": -1.05, "C7": 0.29}, "work_function_eV": {"clean": 4.28, "with_it": 3.41}, "d_band_centre_of_the_bonded_atoms_when_clean_eV": 0.78, "largest_move_of_a_slab_atom_Å": 0.08, "wavenumbers_cm-1": "49 63 76 188 207 232 251 373 445 871 993 1006 1032 1091 1189 1234 1381 1386 1410 1427 1438 1447 1453 2922 2928 3004 3011 3036 3044 3263", "poses_and_their_eV_above_it_on_the_structures_mesh": [["N to 1 Ta", 0.0], ["N to 1 Ta", 0.05]], "structure_Å": "C1 0.00 0.00 2.50; H2 0.12 -0.98 2.02; H3 -0.40 -0.12 3.52; H4 0.98 0.49 2.54; N5 -0.91 0.84 1.68; H6 -1.81 0.34 1.58; C7 -1.20 2.12 2.38; H8 -0.29 2.73 2.39; H9 -1.53 1.93 3.42; H10 -1.99 2.66 1.85; Ta(s) -0.21 1.11 -0.49"}, "run_times": ["a search for a fragment's poses with the learned potential PET-MAD (106 atoms): 448 s on 16 vCPUs (AMD EPYC).", "relaxations with a learned potential, and not DFT (106 atoms): 12 s on one shared H100.", "rev-vdW-DF2 relaxation of a slab, 6 runs (96 to 106 atoms): 72 to 536 s each on 16 vCPUs (AMD EPYC, Intel Xeon).", "rev-vdW-DF2 single point on a slab, with a search for lower electronic states, 3 runs (96 to 106 atoms): 51 to 1,028 s each on 16 vCPUs (Intel Xeon).", "r²SCAN+rVV10 single point on a slab, with a search for lower electronic states, 2 runs (96 to 106 atoms): 514 to 517 s each on 16 vCPUs (Intel Xeon).", "optB88-vdW single point on a slab, with a search for lower electronic states, 2 runs (96 to 106 atoms): 78 to 104 s each on 16 vCPUs (AMD EPYC, Intel Xeon).", "RPBE single point on a slab, with a search for lower electronic states, 2 runs (96 to 106 atoms): 88 to 153 s each on 16 vCPUs (Intel Xeon).", "rev-vdW-DF2 force constants of an adsorbate by finite differences in the DFT code, 2 runs (106 atoms): 863 to 1,575 s each on 16 vCPUs (AMD EPYC, Intel Xeon)."]}